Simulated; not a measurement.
{"formula": "RbCuCoBr5", "space_group": "C2/c", "property": "electric field gradients and quadrupole couplings", "method": {"name": "r²SCAN+U+rVV10 (U = 2.3 eV on Co)", "program": "dft", "known_error": "In our tests on 74 crystals, none a known magnet or with a U, 83 quadrupole couplings lay typically 10% from the measured ones, but small ones can be far off, and in four salts with nearly degenerate d orbitals Fe's Mössbauer splittings were mostly 1.6 to 3 times too large."}, "notes": ["The gradients are for atoms at rest. Vzz is the tensor's principal value of largest size. A coupling is the size of eQVzz/h, for the isotope's tabulated quadrupole moment Q (Stone, IAEA, INDC(NDS)-0833, 2021). A site's number counts its element's sites in the structure's order.", "The remaining notes are on the crystal's structure and ground state.", "r²SCAN binds monovalent Cu in halides too weakly against divalent Cu and the metal, by 0.3 to 0.5 eV for each Cu atom in our tests against measurement. So it makes the real CuCl, CuBr and CuI unstable, and halides with less Cu too stable.", "r²SCAN+U+rVV10 can choose the wrong magnetic order, or give one to a crystal that really has none."], "caution": "The crystal's structure or ground state is in some doubt; see the notes after the results.", "values": {"sites": {"Rb": {"Vzz_1e21_V_per_m2": 1.95, "asymmetry": 0.29, "isotope": "87Rb", "quadrupole_coupling_size_MHz": 6.31, "highest_NQR_line_MHz": 3.2}, "Cu": {"Vzz_1e21_V_per_m2": -10.9, "asymmetry": 0.11, "Vzz_axis": "at 86° to its shortest bond (to Br)", "isotope": "63Cu", "quadrupole_coupling_size_MHz": 57.9, "highest_NQR_line_MHz": 29.0}, "Co": {"Vzz_1e21_V_per_m2": -2.01, "asymmetry": 0.56, "isotope": "59Co", "quadrupole_coupling_size_MHz": 20.4, "highest_NQR_line_MHz": 4.23}, "Br1": {"Vzz_1e21_V_per_m2": 41.6, "asymmetry": 0.39, "isotope": "79Br", "quadrupole_coupling_size_MHz": 311, "highest_NQR_line_MHz": 159}, "Br2": {"Vzz_1e21_V_per_m2": 27.9, "asymmetry": 0.71, "isotope": "79Br", "quadrupole_coupling_size_MHz": 209, "highest_NQR_line_MHz": 113}, "Br3": {"Vzz_1e21_V_per_m2": 21.2, "asymmetry": 0.29, "isotope": "79Br", "quadrupole_coupling_size_MHz": 158, "highest_NQR_line_MHz": 80.2}}}, "structure": {"cell": {"a": 9.404, "b": 11.867, "c": 9.008, "beta": 108.91}, "sites": [["Rb", "4e", 0, 0.3603, 0.25], ["Cu", "4a", 0, 0, 0], ["Co", "4e", 0, 0.7033, 0.25], ["Br", "4e", 0, 0.0716, 0.25], ["Br", "8f", 0.1215, 0.179, 0.605], ["Br", "8f", 0.1781, 0.4077, 0.9461]], "relaxed_in": "r²SCAN+U+rVV10 (U = 2.3 eV on Co)", "starting_structure": "a calculated one from the Alexandria database"}, "ground_state": {"method": "r²SCAN+U+rVV10", "program": "dft", "energy_above_hull_meV_per_atom": 45, "magnetic_order": "antiferromagnetic", "kind_of_order_is_decided_in_this_method": false}, "notes_on_the_results": {"notes": ["Among the atoms of Cu, Vzz lies along 2 different directions.", "By Löwdin's projections, Cu's d orbitals hold 9.53 electrons, and dxy + dx²−y² − (dxz + dyz)/2 − dz² is −0.42, with z along the axis of Vzz. These counts move charge from anions to cations, so they compare only between sites with like neighbours, and to about 0.03 electron. A positive imbalance makes Vzz more positive, but uneven p orbitals, which aren't counted, often outweigh it.", "The gradients are those of the magnetic state, whose order, uneven filling of the orbitals or slight distortion can give a site a gradient or an asymmetry that the structure's symmetry forbids. Where it makes a site's atoms differ, the largest is given. Vzz runs from +25.6 to +27.9 at Br2. An NQR line leaves out the hyperfine field of that order, which would split it.", "The remaining notes are on the crystal's structure and ground state.", "The magnetic order is undecided, since the lowest states are too close to rank with confidence.", "The gap depends on the order: in r²SCAN+U+rVV10 and on the same k-points, another state, with a net moment of 3.0 μB per formula unit, has a gap that is 0.16 eV narrower.", "In its magnetic order, a distortion shifts atoms by up to 0.09 Å, which is averaged out in the structure that is given.", "The electrons with a U may settle in several states, and this is the lowest that a search found in this cell.", "The crystal has moments on Cu, which has no U, and in our tests on such compounds the gap in r²SCAN+U+rVV10 was typically a third of HSE06's."]}, "run_times": {"this_property": ["r²SCAN+U+rVV10 single point with electric field gradients (32 atoms, 48 k-points, spin-polarised): 7.2 min on 16 vCPUs (Intel Xeon).", "r²SCAN+U+rVV10 single point (32 atoms, 48 k-points, spin-polarised): 6.9 min on 16 vCPUs (Intel Xeon).", "Together these used 3.8 vCPU-hours."]}}